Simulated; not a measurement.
{"formula": "Ba2Fe2O5", "space_group": "Imma", "property": "Bader charges", "method": {"name": "r²SCAN+U (U = 2.5 eV on Fe), with Bader's analysis of the density", "program": "our DFT code", "known_error": "In our tests on over 100 crystals, our DFT code's and VASP's mean charges of an element differed by 0.01 e in the median, and by about 0.3 e at most, in perchlorates, where our DFT code's match a calculation with all the electrons."}, "notes": ["Sites are numbered by element in the order of the structure's list, and are given only where an element's atoms differ by 0.05 e or more.", "A Bader charge is not an oxidation state: in a salt it's usually smaller, and in an alloy it also counts how the atoms share the space.", "Our own script averages the atoms' charges, and gives any maximum of the density on a bond between two like atoms of a non-metal or metalloid to those atoms.", "The remaining notes are on the crystal's structure and ground state.", "In our tests on oxides, the gap in r²SCAN with a U missed measured ones by 0.5 eV on average, and was about as often too wide as too narrow.", "r²SCAN+U can choose the wrong magnetic order, or give one to a crystal that really has none."], "caution": "The crystal's structure or ground state is in some doubt; see the notes after the results.", "values": {"mean_charges_e": {"Ba": 1.55, "Fe": 1.78, "O": -1.33}, "charges_of_unlike_sites_e": {"Fe1": 1.86, "Fe2": 1.69}, "mean_basin_volumes_Å3": {"Ba": 22.5, "Fe": 9.4, "O": 13.7}}, "structure": {"cell": {"a": 5.795, "b": 15.535, "c": 5.885}, "sites": [["Ba", "8h", 0, 0.1163, 0.5003], ["Fe", "4a", 0, 0, 0], ["Fe", "4e", 0, 0.25, 0.0528], ["O", "4c", 0.25, 0.25, 0.25], ["O", "8g", 0.25, 0.0078, 0.25], ["O", "8h", 0, 0.1375, 0.9451]], "relaxed_in": "r²SCAN+U (U = 2.5 eV on Fe)", "starting_structure": "a calculated one from the Materials Project"}, "ground_state": {"method": "r²SCAN+U", "program": "our DFT code", "energy_above_hull_meV_per_atom": 22, "magnetic_order": "antiferromagnetic"}, "notes_on_the_results": {"notes": ["The remaining notes are on the crystal's structure and ground state.", "The crystal's relaxation began in space group Ima2 with 18 atoms in the primitive cell, and ended within 0.03 Å of the higher symmetry of space group Imma.", "The crystal lies 22 meV per atom above another structure of this formula, one from the Materials Project in space group P2_1/c."]}, "run_times": {"this_property": ["Our DFT code, r²SCAN+U single point with Bader charges (36 atoms, 80 k-points, spin-polarised): 2.0 min on 16 vCPUs (AMD EPYC)."]}}